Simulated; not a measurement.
{"material": "amorphous Y₀.₇La₀.₃O₁.₅ on GaN", "family": "amorphous insulators on GaN and silicon carbide", "design": {"channel": "GaN", "host": "Y", "guest": "La", "share": 0.3, "nitrogen": 0}, "what": "one cell of amorphous Y₀.₇La₀.₃O₁.₅", "formula": "La12Y28O60", "method": "Quenched from the melt with the learned potential PET-MAD, which also gave the vibrations, and relaxed with its cell in r²SCAN (our DFT code). The gap with vibrations is from one snapshot, so its difference from the gap at rest is noisy. A gap is at Γ. It passes over one filled level for every 20 anions, and up to as many empty ones that are spread over fewer than ten atoms. The optical permittivity is from r²SCAN in VASP.", "check_against_measurements": {"summary": "Barriers for holes were compared with 18 photoemission values from three groups, mostly of simple oxides on GaN. A change of insulator within one group's values was 0.63 eV off, against 1.03 eV for predicting no change, but among the metal oxides alone it was hardly better than predicting no change. Barriers for electrons failed the same check (1.6 eV off, no better than no change), and oxynitrides, the interface's own dipole and the other properties are unchecked.", "properties": {"barrier for holes": {"bar": "missed, with an error in a change of 0.63 eV, where 0.5 was allowed and predicting no change gives 1.03", "least_change_taken_as_resolved": "0.65 eV"}}, "failed": {"barrier for electrons": "an error in a change of 1.63 eV, against a bar of 0.50 and 1.60 for predicting no change"}}, "known_limit": "Against 12 measured cases on GaN and SiC, ten of this method's conduction edges were within about 0.8 eV, as often high as low. MgO's was about 3 eV too low, and that of an oxide of Al and Ti 1.5 eV too high. So a change in the barrier for electrons between insulators was no better than predicting none.", "caveats": ["By our own rule, a cell is partly crystallised if its cations' strongest Bragg peak is over half a perfect crystal's. Glassy ones have 0.15 to 0.4 of it, and some lie between.", "The hybrid's gaps of these glasses can miss those of real films by about 2 eV either way. Silica's is 9.9 eV against a measured 8.9 (Afanas'ev and Stesmans, 2000), and MgO's barriers on GaN are 2.3 eV for holes and 0.1 for electrons, against a measured 1.2 and 2.8 (Supardan and colleagues, 2019)."], "quench_ps": 13.8, "partly_crystallised": false, "density_g_cm3": 5.353, "optical_permittivity_zz": 3.884, "gap_ev": {"r2scan": 4.036, "hse06": 5.045, "dielectric_dependent_pbe0": 5.847, "dielectric_dependent_pbe0_with_vibrations": 5.729}, "cations": {"La": {"anions_around": 6.333, "median_bond_angstrom": 2.459}, "Y": {"anions_around": 6.036, "median_bond_angstrom": 2.289}}, "largest_force_left_ev_angstrom": 0.014, "structure_from_learned_potential": {"lattice_angstrom": [[11.671, 0.0, 0.0], [0.0, 11.671, 0.0], [0.0, 0.0, 11.671]], "sites_fractional": [["O", 0.9976, 0.8091, 0.9394], ["Y", 0.3839, 0.6793, 0.9238], ["O", 0.3367, 0.27, 0.9487], ["O", 0.7331, 0.4071, 0.873], ["Y", 0.8742, 0.6215, 0.6181], ["Y", 0.4461, 0.6211, 0.3294], ["O", 0.0228, 0.6009, 0.0236], ["Y", 0.4004, 0.885, 0.4647], ["O", 0.9641, 0.267, 0.6061], ["O", 0.5988, 0.4819, 0.3505], ["La", 0.1145, 0.8955, 0.62], ["O", 0.5059, 0.7171, 0.4959], ["Y", 0.6527, 0.9037, 0.1168], ["O", 0.5059, 0.7852, 0.0281], ["O", 0.8102, 0.1713, 0.807], ["La", 0.7344, 0.6367, 0.3395], ["La", 0.8013, 0.3373, 0.6859], ["Y", 0.2797, 0.3892, 0.3348], ["O", 0.9585, 0.6754, 0.2919], ["Y", 0.9967, 0.4799, 0.3118], ["O", 0.2124, 0.5256, 0.6996], ["O", 0.8655, 0.3542, 0.3642], ["Y", 0.9272, 0.7515, 0.1101], ["La", 0.0966, 0.6403, 0.8302], ["O", 0.7487, 0.0484, 0.0628], ["O", 0.4859, 0.7083, 0.7482], ["O", 0.3471, 0.9756, 0.9084], ["O", 0.5394, 0.9749, 0.3701], ["O", 0.7646, 0.7836, 0.001], ["Y", 0.4416, 0.1344, 0.2897], ["Y", 0.6375, 0.7845, 0.6242], ["O", 0.7877, 0.7589, 0.4947], ["La", 0.5364, 0.3712, 0.5083], ["O", 0.3705, 0.5045, 0.4611], ["O", 0.3016, 0.9829, 0.6163], ["O", 0.117, 0.3452, 0.422], ["O", 0.0741, 0.8612, 0.4185], ["O", 0.2582, 0.7535, 0.5493], ["O", 0.3372, 0.2674, 0.1923], ["Y", 0.914, 0.0846, 0.1416], ["Y", 0.0876, 0.4171, 0.6004], ["La", 0.6784, 0.0684, 0.4501], ["La", 0.16, 0.2389, 0.0816], ["O", 0.7395, 0.68, 0.7565], ["O", 0.3115, 0.0347, 0.3814], ["O", 0.5369, 0.9445, 0.6309], ["Y", 0.1925, 0.5718, 0.1132], ["O", 0.0868, 0.3326, 0.9055], ["Y", 0.428, 0.3955, 0.0593], ["Y", 0.9794, 0.2064, 0.4205], ["O", 0.2033, 0.2711, 0.6795], ["O", 0.956, 0.492, 0.7291], ["O", 0.4936, 0.0137, 0.1402], ["O", 0.2472, 0.0068, 0.1352], ["O", 0.3693, 0.5104, 0.1921], ["O", 0.7023, 0.4949, 0.6079], ["O", 0.098, 0.0014, 0.7799], ["Y", 0.6602, 0.0708, 0.7287], ["La", 0.7112, 0.3431, 0.2389], ["O", 0.0776, 0.4085, 0.1495], ["O", 0.2523, 0.7688, 0.8041], ["O", 0.3792, 0.2593, 0.4408], ["La", 0.0268, 0.1758, 0.7941], ["O", 0.0361, 0.1022, 0.9967], ["O", 0.7942, 0.5312, 0.1614], ["Y", 0.389, 0.8959, 0.7521], ["O", 0.6031, 0.2175, 0.3546], ["La", 0.9285, 0.4291, 0.9944], ["Y", 0.2594, 0.1507, 0.5401], ["O", 0.584, 0.6929, 0.2271], ["Y", 0.146, 0.9994, 0.2999], ["O", 0.1759, 0.5523, 0.3001], ["O", 0.5733, 0.2821, 0.0837], ["O", 0.98, 0.75, 0.7047], ["Y", 0.8986, 0.8655, 0.3608], ["O", 0.4542, 0.4497, 0.701], ["O", 0.5718, 0.1141, 0.8788], ["Y", 0.7101, 0.2159, 0.9674], ["O", 0.3273, 0.7784, 0.3135], ["Y", 0.8452, 0.8209, 0.8303], ["O", 0.0989, 0.0779, 0.4911], ["O", 0.0585, 0.1572, 0.2487], ["O", 0.5154, 0.5353, 0.9486], ["O", 0.6579, 0.2089, 0.599], ["O", 0.8554, 0.056, 0.3556], ["Y", 0.2878, 0.3828, 0.8041], ["Y", 0.4316, 0.1123, 0.9932], ["Y", 0.1453, 0.6921, 0.41], ["La", 0.1501, 0.9305, 0.964], ["O", 0.2546, 0.7456, 0.0541], ["La", 0.6505, 0.6306, 0.0534], ["O", 0.7613, 0.9214, 0.7005], ["O", 0.7761, 0.8168, 0.232], ["O", 0.998, 0.9137, 0.1879], ["O", 0.8451, 0.2711, 0.0927], ["Y", 0.61, 0.5309, 0.7787], ["Y", 0.3706, 0.8619, 0.1485], ["O", 0.2776, 0.5186, 0.9497], ["Y", 0.3655, 0.6137, 0.619], ["O", 0.0173, 0.5664, 0.4966]]}, "structure_after_r2scan": {"lattice_angstrom": [[11.875, 0.055, 0.542], [0.055, 11.489, 0.219], [0.542, 0.219, 11.661]], "sites_fractional": [["O", 0.9863, 0.8153, 0.9343], ["Y", 0.3812, 0.6807, 0.9209], ["O", 0.3412, 0.2687, 0.9482], ["O", 0.714, 0.3904, 0.8672], ["Y", 0.8752, 0.6192, 0.6237], ["Y", 0.4552, 0.6202, 0.3231], ["O", 0.023, 0.6065, 0.0221], ["Y", 0.4095, 0.8925, 0.4489], ["O", 0.9724, 0.2595, 0.6118], ["O", 0.5938, 0.4843, 0.358], ["La", 0.1147, 0.9025, 0.6105], ["O", 0.5182, 0.7147, 0.4884], ["Y", 0.6453, 0.9078, 0.1544], ["O", 0.4921, 0.7778, 0.0219], ["O", 0.807, 0.1572, 0.812], ["La", 0.7222, 0.6503, 0.3494], ["La", 0.8028, 0.3289, 0.6865], ["Y", 0.2835, 0.3981, 0.3305], ["O", 0.926, 0.6595, 0.2919], ["Y", 0.9984, 0.4842, 0.3271], ["O", 0.2111, 0.5257, 0.6993], ["O", 0.8676, 0.3502, 0.3687], ["Y", 0.9126, 0.751, 0.1092], ["La", 0.0928, 0.6467, 0.8231], ["O", 0.7477, 0.0544, 0.0942], ["O", 0.4807, 0.7107, 0.7414], ["O", 0.3459, 0.9697, 0.8868], ["O", 0.5571, 0.9742, 0.3432], ["O", 0.758, 0.7946, 0.0135], ["Y", 0.4624, 0.1509, 0.2711], ["Y", 0.6364, 0.7831, 0.6315], ["O", 0.7901, 0.7553, 0.5034], ["La", 0.5418, 0.3561, 0.5144], ["O", 0.3314, 0.5365, 0.4558], ["O", 0.3054, 0.9968, 0.5951], ["O", 0.1257, 0.3345, 0.4266], ["O", 0.0901, 0.8419, 0.4118], ["O", 0.2735, 0.7688, 0.5612], ["O", 0.3283, 0.2723, 0.1912], ["Y", 0.9137, 0.0768, 0.1536], ["Y", 0.0924, 0.4136, 0.6069], ["La", 0.68, 0.0563, 0.4491], ["La", 0.1582, 0.2412, 0.0852], ["O", 0.7323, 0.6757, 0.7727], ["O", 0.3212, 0.0412, 0.359], ["O", 0.5414, 0.9488, 0.6178], ["Y", 0.1805, 0.5736, 0.1066], ["O", 0.0986, 0.3364, 0.9041], ["Y", 0.4308, 0.3912, 0.0564], ["Y", 0.9798, 0.2014, 0.4249], ["O", 0.2056, 0.2689, 0.6777], ["O", 0.9519, 0.4829, 0.7347], ["O", 0.4848, 0.0134, 0.1328], ["O", 0.2489, 0.0119, 0.1163], ["O", 0.3842, 0.5155, 0.1903], ["O", 0.7159, 0.499, 0.6075], ["O", 0.1021, 0.0029, 0.7745], ["Y", 0.6558, 0.0709, 0.7382], ["La", 0.7199, 0.3515, 0.2405], ["O", 0.0677, 0.4118, 0.1526], ["O", 0.2466, 0.7657, 0.8084], ["O", 0.3869, 0.2729, 0.4324], ["La", 0.0253, 0.1745, 0.8052], ["O", 0.0383, 0.1024, 0.0016], ["O", 0.7839, 0.5359, 0.1396], ["Y", 0.3748, 0.8942, 0.7278], ["O", 0.6113, 0.2169, 0.3611], ["La", 0.9306, 0.4329, 0.9985], ["Y", 0.253, 0.1621, 0.5231], ["O", 0.5892, 0.7157, 0.2216], ["Y", 0.1555, 0.9975, 0.296], ["O", 0.1704, 0.5575, 0.2923], ["O", 0.572, 0.2843, 0.1135], ["O", 0.9746, 0.7531, 0.701], ["Y", 0.9146, 0.8491, 0.3662], ["O", 0.456, 0.4486, 0.6921], ["O", 0.5731, 0.1204, 0.8942], ["Y", 0.7053, 0.209, 0.9801], ["O", 0.3371, 0.778, 0.3169], ["Y", 0.8373, 0.8219, 0.8325], ["O", 0.1029, 0.0691, 0.4812], ["O", 0.0569, 0.1506, 0.2493], ["O", 0.5115, 0.5372, 0.9432], ["O", 0.6614, 0.2069, 0.6013], ["O", 0.8676, 0.0458, 0.3731], ["Y", 0.2763, 0.3781, 0.8089], ["Y", 0.4122, 0.0965, 0.9859], ["Y", 0.1834, 0.6783, 0.4251], ["La", 0.1454, 0.9237, 0.9656], ["O", 0.2485, 0.7497, 0.0584], ["La", 0.6406, 0.6366, 0.042], ["O", 0.7486, 0.9161, 0.7062], ["O", 0.7808, 0.8355, 0.2525], ["O", 0.0054, 0.9034, 0.184], ["O", 0.846, 0.2716, 0.0893], ["Y", 0.6075, 0.5203, 0.7757], ["Y", 0.3672, 0.8575, 0.1423], ["O", 0.2783, 0.5158, 0.9515], ["Y", 0.3718, 0.6146, 0.6196], ["O", 0.0276, 0.566, 0.5021]]}, "run_times": ["r²SCAN and HSE06 on the channel's crystal in our DFT code (4 atoms): 11 s on 16 vCPUs (Intel Xeon).", "melt, quench and vibrations of the glass with PET-MAD, 6 runs (100 atoms): 832 to 2,597 s each on 4 vCPUs (AMD EPYC, Intel Xeon).", "r²SCAN relaxation of the glass in our DFT code, 6 runs (100 atoms): 227 to 1,230 s each on 16 vCPUs (AMD EPYC, Intel Xeon).", "levels of the glass in our DFT code, once with HSE06 and twice with dielectric-dependent PBE0, 6 runs (100 atoms): 257 to 432 s each on 16 vCPUs (AMD EPYC, Intel Xeon).", "melt and quench of the insulator on the channel with PET-MAD, 10 runs (277 atoms): 677 to 1,670 s each on 16 vCPUs (AMD EPYC, Intel Xeon).", "r²SCAN relaxation of the stack in our DFT code, 10 runs (367 atoms): 341 to 1,315 s each on 16 vCPUs (Intel Xeon)."]}